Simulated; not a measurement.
{"property": "core-level binding energies and their shifts (XPS)", "surface": "TiN(111), with a full layer of O in the places of the next N, and H on one O in three", "species": "What this step leaves on the surface.", "step": "First ligand exchange, on TiN(111), with a full layer of O in the places of the next N, and H on one O in three: AlMe₃ monomer binds at O–H and loses Me as CH₄", "equation": "O–H* + AlMe₃ → O–AlMe₂* + CH₄", "notation": "A star marks what is bound to the surface. Me is methyl. AlMe₃ arrives as a monomer. Such compounds can form dimers or chains, and the energies leave out what it takes to part those.", "molecules": ["AlMe₃, trimethylaluminium (TMA)", "CH₄, methane"], "structure_from": "r²SCAN+rVV10 in our DFT code relaxed it, after a search with a learned potential. In that functional the step's energy is -2.47 eV, where a negative one is downhill. That doesn't show that the step occurs, and the product may have lower forms.", "series": ["Core levels after a step on several surfaces: AlMe₃ monomer binds at X–H and loses Me as CH₄, changing the surface", "Core levels after a step on TiN(111), with a full layer of O in the places of the next N, and H on one O in three: MMe₃ binds at O–H and loses Me as CH₄, changing the central atom M"], "slab": "The slab was cut from the bulk crystal, with 7 atomic layers, of which 4 are Ti. The lowest 3 are held at the bulk's places. A held layer of O covers its back. Here its cell has 48 Ti, 36 N, 24 O, 9 H, Al and 2 C in all, on 0.93 nm², which makes 1.08 of the added species per nm². The full, ordered layer is an idealised ending.", "definition": "A binding energy is the energy that takes one electron out of that atom's core shell, with the other electrons relaxed and the nuclei held, as in the main line of an X-ray photoelectron spectrum (XPS). It counts from the Fermi level. For a shift from a gas, the clean face's work function is added. A shift is this line less the other, so that a positive one is a higher binding energy. Its initial-state part is the change in the depth of the shell's Kohn–Sham level without a hole, and its final-state part is the rest, which is negative where the hole is better screened. Satellites, multiplets and vibrations are left out.", "method": "Plane-wave PAW DFT in VASP 6.6.1, in r²SCAN, RPBE and PBEsol, all on that one structure, with a cutoff of 450 eV, real-space projectors, Gaussian smearing of 0.15 eV, a shifted 3×3 mesh, and the Coulomb kernel cut off across the vacuum. The PAW files are Ti_sv, N_GW, O, H, Al_GW and C. Each energy is the difference of two self-consistent total energies, with and without the hole (ΔSCF). The hole is spherical and has no spin, and the rest of the core is frozen. The runs have no spin. The electron goes to the Fermi level. Our own classical correction, for a charge and its mirror image with the calculated dipole, takes out the repulsion of the hole's periodic images. Charges are Bader's, from critic2, and count the hole's own. They're only a rough guide to a shift, since a hole makes its atom's basin swell, and the border between two atoms of one element moves easily. So a species' gain of Bader electrons overstates what the hole draws from the slab, most of all where its atom is bonded to the surface. A bond here is a distance within about 0.4 Å of the sum of two covalent radii. For H that is 0.3 Å, so a line's fragment may be named without an H that bridges to the surface.", "scale": "The calculation gives only differences, so each functional is made to match one measured line of each element, which no shift depends on: Al 2p3/2 at 72.7 eV from the Fermi level in aluminium (as given by Preobrajenski et al., 2021); C 1s at 290.84 eV in CH4 gas (as given by Wang and Chong, 2025); O 1s at 539.9 eV in H2O gas (as given by Ozaki et al., 2016); N 1s at 405.52 eV in NH3 gas (as given by Jana and Herbert, 2023); Ti 2p3/2 at 453.8 eV from the Fermi level in titanium (as given by the X-Ray Data Booklet).", "known_errors": "Our lab check was on faces of metals, clean and with atoms or small molecules. r²SCAN missed 19 measured shifts of the substrate's own top atoms by 0.07 eV on average, or 20% of their mean size (RPBE by 0.06 eV and PBEsol by 0.06 eV), and by 0.1 at most, and had the right sign in 15 of the 15 of 0.2 eV or more. It missed 34 binding energies by 0.20 eV on average, or 0.05% (RPBE by 0.26 eV and PBEsol by 0.27 eV), and by 0.7 at most. In a change of those from one species or surface to another it missed by 0.29 eV, or 23% of the changes' mean size. That met our own marks. It had no case like this one, with such a species on this sort of substrate, so these values' errors may be larger. The scale of Al and Ti is set in a metallic crystal, and carries over to other materials less well. On such scales r²SCAN's binding energies of gases were off from measurements by -0.1 to +0.1 eV for Sn, -1.2 to -0.3 eV for Ti, -1.1 to -0.3 eV for Cr, +0.3 to +0.4 eV for Fe and +0.2 to +0.9 eV for Co (at most 0.3%), and no other element was tested. A distance between such a line and another element's has that error too, and shifts between like compounds should be surer. On the molecules by which we chose the PAW files, r²SCAN's shifts differed on average from those of all-electron PySCF, whose whole core relaxes, by 0.15 eV for Al (6%; 6 molecules; 0.09 eV in the final-state part alone), 0.05 eV for C (1%; 10 molecules; 0.03 eV in the final-state part alone), 0.03 eV for O (2%; 8 molecules; 0.05 eV in the final-state part alone), 0.04 eV for N (1%; 8 molecules; 0.02 eV in the final-state part alone) and 0.09 eV for Ti (3%; 3 molecules; 0.10 eV in the final-state part alone). In tests on Al, Cu or Ru, a line moved by 0.02 eV on average and 0.07 at most with the holes twice as far apart, at the same coverage (6 holes, in PBEsol); by 0.01 eV on average and 0.02 at most with a finer k-mesh (6 holes, in PBEsol); by 0.04 eV on average and 0.14 at most with a cutoff of 600 eV and exact projectors (6 holes, in r²SCAN). At the top of a tall species the holes' distance moved one by 0.11 eV. No thicker slab of a metal was tested. No shift of a surface species from a free molecule was checked against measurements, and such a one also has the error of the face's vacuum level. The lines are for this coverage, and include the field of the species in the other cells. In three PBEsol tests outside metals, a quarter of the coverage moved a line by 0.14 to 0.37 eV, or 14 to 27% of the species' change to the vacuum level. A line also depends on its structure: bonds 0.02 Å shorter moved one molecule's Hf 4f by 0.22 eV.", "substrate": {"about": "Its own lines are of a hole in a supercell of 128 atoms of the bulk crystal, at the slab's calculated lattice. The scales' crystals have lattices of their own, so even a pure metal's line can differ a little from the one that sets its scale.", "binding_energy_eV": {"Ti 2p3/2": {"r²SCAN": 454.73, "RPBE": 454.75, "PBEsol": 454.76}, "N 1s": {"r²SCAN": 397.22, "RPBE": 397.22, "PBEsol": 397.43}}, "clean_face's_work_function_eV": {"r²SCAN": 3.48, "RPBE": 3.35, "PBEsol": 3.56}, "work_function_with_the_species_in_r²SCAN_eV": 4.23}, "lines": [{"line": "Al 2p3/2", "atom": "Al1", "which_is": "Al in C2H6Al, bonded to 2 C, and to 2 O of the surface", "atoms_like_it_with_itself": 1, "bond_lengths_ang": {"C": [1.95, 1.99], "surface O": [1.91, 1.91]}, "height_over_the_clean_face's_outermost_heavy_atom_ang": 1.4, "binding_energy_eV": {"r²SCAN": 73.7, "RPBE": 73.64, "PBEsol": 73.51}, "shifts": [{"from": "free AlMe3's Al bonded to 3 C", "eV": {"r²SCAN": -2.16, "RPBE": -2.29, "PBEsol": -2.25}, "initial-state_part_in_r²SCAN_eV": -0.2, "final-state_part_in_r²SCAN_eV": -1.96}], "in_r²SCAN": {"bader_charge_without_and_with_the_hole_e": [2.35, 2.52], "species'_gain_of_bader_electrons_with_the_hole": 0.4, "correction_for_the_hole's_images_already_included_eV": -0.13}}, {"line": "C 1s", "atom": "C2", "which_is": "C in C2H6Al, bonded to 3 H and Al", "atoms_like_it_with_itself": 1, "bond_lengths_ang": {"H": [1.09, 1.09, 1.09], "Al": [1.95]}, "height_over_the_clean_face's_outermost_heavy_atom_ang": 2.5, "doubt": "With a hole in every cell the work function is under 2 eV, so the species probably draws too many electrons. In one such test, putting the holes twice as far apart cut those by 30%, and the line by 0.11 eV.", "binding_energy_eV": {"r²SCAN": 283.37, "RPBE": 283.51, "PBEsol": 283.44}, "shifts": [{"from": "free AlMe3's C bonded to 3 H and Al", "eV": {"r²SCAN": -2.6, "RPBE": -2.58, "PBEsol": -2.55}, "initial-state_part_in_r²SCAN_eV": -1.09, "final-state_part_in_r²SCAN_eV": -1.51}], "in_r²SCAN": {"bader_charge_without_and_with_the_hole_e": [-0.71, -1.35], "species'_gain_of_bader_electrons_with_the_hole": 0.18, "correction_for_the_hole's_images_already_included_eV": -0.34}}, {"line": "C 1s", "atom": "C3", "which_is": "C in C2H6Al, bonded to 3 H and Al", "atoms_like_it_with_itself": 1, "bond_lengths_ang": {"H": [1.09, 1.1, 1.1], "Al": [1.99]}, "height_over_the_clean_face's_outermost_heavy_atom_ang": 2.5, "doubt": "With a hole in every cell the work function is under 2 eV, so the species probably draws too many electrons. In one such test, putting the holes twice as far apart cut those by 30%, and the line by 0.11 eV.", "binding_energy_eV": {"r²SCAN": 284.03, "RPBE": 284.11, "PBEsol": 284.07}, "shifts": [{"from": "free AlMe3's C bonded to 3 H and Al", "eV": {"r²SCAN": -1.94, "RPBE": -1.98, "PBEsol": -1.91}, "initial-state_part_in_r²SCAN_eV": -0.48, "final-state_part_in_r²SCAN_eV": -1.46}], "in_r²SCAN": {"bader_charge_without_and_with_the_hole_e": [-0.73, -1.36], "species'_gain_of_bader_electrons_with_the_hole": 0.22, "correction_for_the_hole's_images_already_included_eV": -0.29}}, {"line": "O 1s", "atom": "O4", "which_is": "surface O bonded to 3 Ti, and to Al of the species", "atoms_like_it_with_itself": 2, "bond_lengths_ang": {"Ti": [2.06, 2.09, 2.14], "species Al": [1.91]}, "height_over_the_clean_face's_outermost_heavy_atom_ang": 0.0, "binding_energy_eV": {"r²SCAN": 530.87, "RPBE": 530.73, "PBEsol": 530.93}, "in_r²SCAN": {"bader_charge_without_and_with_the_hole_e": [-1.42, -0.9], "correction_for_the_hole's_images_already_included_eV": -0.01}}, {"line": "O 1s", "atom": "O5", "which_is": "surface O bonded to 3 Ti", "atoms_like_it_with_itself": 1, "bond_lengths_ang": {"Ti": [1.93, 1.97, 1.97]}, "height_over_the_clean_face's_outermost_heavy_atom_ang": -0.2, "binding_energy_eV": {"r²SCAN": 530.1, "RPBE": 529.99, "PBEsol": 530.2}, "in_r²SCAN": {"bader_charge_without_and_with_the_hole_e": [-1.2, -0.8], "correction_for_the_hole's_images_already_included_eV": 0.0}}], "agreement_of_the_functionals": {"shifts_whose_sign_they_agree_on": 3, "shifts_whose_sign_they_disagree_on": 0, "their_mean_span": "0.08 eV, or 4% of the shifts' mean size"}, "clean_face's_top_atoms'_binding_energies_in_r²SCAN_eV": ["O bonded to H and 3 Ti, 0.0 Å deep: 532.67", "O bonded to 3 Ti, 0.1 Å deep: 530.14"], "structure": {"about": "In Å, with z along the outward normal. The atoms with lines are numbered, and the rest of the species and the slab's nearest atoms follow.", "cell_ang": [[10.347, 0.0, 0.0], [-5.174, 8.961, 0.0], [0.0, 0.0, 23.0]], "atoms": ["Al1 0.00 0.00 0.00", "C2 0.80 -1.39 1.11", "C3 -0.82 1.43 1.13", "O4 1.10 0.78 -1.36", "O5 1.22 -2.11 -1.57", "H 0.67 -1.16 2.17", "H 1.88 -1.50 0.93", "H 0.36 -2.37 0.93", "H -1.91 1.54 1.06", "H -0.64 1.11 2.16", "H -0.37 2.43 1.06", "H -1.32 2.28 -0.52", "O -1.22 -0.56 -1.36", "Ti 2.07 -3.59 -2.45", "Ti -0.52 -2.15 -2.52", "Ti 2.12 -0.63 -2.52", "Ti -0.49 0.85 -2.66", "Ti 1.99 2.34 -2.53", "O -1.38 2.38 -1.48", "N 0.37 -3.61 -3.73", "N 2.94 -2.12 -3.73", "N 0.36 -0.63 -3.75", "N 0.35 2.39 -3.74", "N 2.94 0.87 -3.70", "O -1.37 -3.60 -1.52", "O 1.23 -5.10 -1.53", "O 3.80 -3.61 -1.53", "O 3.80 -0.62 -1.52", "O 1.20 3.85 -1.52", "O 3.80 2.36 -1.40", "H 3.82 2.38 -0.43", "O -3.93 0.88 -1.52", "Ti 1.22 -2.11 -4.94", "Ti 4.60 -2.11 -2.54", "Ti -0.47 -5.04 -2.54"]}, "run_times": ["the ground state of a slab in VASP, in PBEsol and then RPBE and then r²SCAN (120 atoms): 3,062 s on 16 vCPUs (AMD EPYC).", "a core hole of a slab in VASP, in PBEsol and then RPBE and then r²SCAN, 5 runs (120 atoms): 1,940 to 4,310 s each on 16 vCPUs (AMD EPYC, Intel Xeon)."]}